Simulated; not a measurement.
{"formula": "HfZr2Ni2Pd2As4", "space_group": "Pm", "property": "band gap", "method": {"name": "HSE06, without phonons or spin–orbit coupling, but for the values that name the coupling", "program": "dft", "known_error": "In our tests HSE06 closed several narrow gaps, of up to 0.3 eV, and an optical one of 0.75 eV. A zero can also be false where the real crystal has a lower symmetry."}, "structure": {"cell": {"a": 6.49, "b": 3.852, "c": 7.509, "beta": 91.28}, "sites": [["Hf", "1a", 0, 0, 0], ["Zr", "1a", 0.4988, 0, 0.1372], ["Zr", "1b", 0.9397, 0.5, 0.6321], ["Ni", "1a", 0.6121, 0, 0.7651], ["Ni", "1b", 0.3223, 0.5, 0.8746], ["Pd", "1a", 0.1011, 0, 0.3844], ["Pd", "1b", 0.8194, 0.5, 0.2559], ["As", "1a", 0.2414, 0, 0.7038], ["As", "1a", 0.6831, 0, 0.4593], ["As", "1b", 0.2217, 0.5, 0.1853], ["As", "1b", 0.6995, 0.5, 0.9287]], "relaxed_in": "r²SCAN", "starting_structure": "a calculated one from the Open Quantum Materials Database"}, "values": {"band_gap_eV": 0.0, "band_gap_with_spin_orbit_eV": 0.0}, "ground_state": {"method": "r²SCAN", "program": "dft", "energy_above_hull_meV_per_atom": 28, "band_gap_eV": 0.0, "band_gap_with_spin_orbit_eV": 0.0, "magnetic_order": "none"}, "notes_on_the_results": {"notes": ["The valence and conduction bands overlap, by at least 0.50 eV.", "When HSE06 is made self-consistent with spin–orbit coupling, any gap is still under 0.05 eV."]}, "run_times": {"this_property": ["HSE06 single point with band energies (11 atoms, 105 k-points, bands at 14 k-points): 43 s on 16 vCPUs (AMD EPYC).", "HSE06+SOC single point with band energies (11 atoms, 105 k-points, bands at 4 k-points): 6.0 min on 32 vCPUs (AMD EPYC).", "Together these used 3.4 vCPU-hours."]}}